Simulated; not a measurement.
{"formula": "Ac2MnCrO6", "space_group": "Cmmm", "property": "plasma frequency and Fermi velocity", "method": {"name": "r²SCAN+U (U = 1.7 eV on Mn and 1 eV on Cr)", "program": "The DFT code and BoltzTraP2 26.3.1", "known_error": "In our tests on 28 metals, its plasma frequencies missed the measured ones by 13% in the median and were mostly too high, most of all in the magnets Fe and FeSn, at 1.7 and 2.6 times the measured."}, "notes": ["BoltzTraP2 interpolated the bands from 385 irreducible k-points. The sums over the Fermi surface are at 300 K, without spin–orbit coupling. The plasma frequency is Drude's, unscreened. All electrons are taken to have one mean free path λ, which isn't calculated. Correlations that make electrons heavier are left out.", "These figures depend on the U, and this method can leave a real Mott insulator metallic.", "These are the figures of the magnetic order that is given, and can change much with that order.", "The remaining notes are on the crystal's structure and ground state.", "r²SCAN+U can choose the wrong magnetic order, or give one to a crystal that really has none.", "With a U, an order of the d orbitals can distort a crystal far more than it really does."], "caution": "Some of these results are doubtful; see the notes after them.", "structure": {"cell": {"a": 7.743, "b": 8.127, "c": 3.946}, "sites": [["Mn", "2a", 0, 0, 0], ["Cr", "2b", 0.5, 0, 0], ["Ac", "4f", 0.25, 0.25, 0.5], ["O", "2c", 0.5, 0, 0.5], ["O", "2d", 0, 0, 0.5], ["O", "4g", 0.245, 0, 0], ["O", "4i", 0, 0.2578, 0]], "relaxed_in": "r²SCAN+U (U = 1.7 eV on Mn and 1 eV on Cr)", "starting_structure": "a calculated one from the Alexandria database"}, "values": {"plasma_frequency_eV": 0.65, "rms_fermi_velocity_1e5_m_per_s": 2.12, "resistivity_times_mean_free_path_1e-16_ohm_m2": 267, "lowest_plasma_frequency_eV": 0.51, "highest_plasma_frequency_eV": 0.81, "resistivity_times_mean_free_path_along_best_axis_1e-16_ohm_m2": 168, "resistivity_times_mean_free_path_along_worst_axis_1e-16_ohm_m2": 452}, "ground_state": {"method": "r²SCAN+U", "program": "dft", "energy_above_hull_meV_per_atom": 32, "magnetic_order": "antiferromagnetic", "kind_of_order_is_decided_in_this_method": false}, "notes_on_the_results": {"notes": ["The plasma frequency is 0.81 eV along b, 0.59 along a and 0.51 along c, with a root mean square of 0.65. On their own k-mesh, these sums have 0.044 states per eV and atom at the Fermi level.", "The resistivity times λ is 168 × 10⁻¹⁶ Ω m² along b, 325 along a and 452 along c, with a harmonic mean of 267.", "In this method it has few carriers, whose number rests on a slight overlap of the bands, so these figures are only rough.", "The remaining notes are on the crystal's structure and ground state.", "The crystal's relaxation began in space group P4/mmm with 10 atoms in the primitive cell, and didn't keep that symmetry.", "The magnetic order is undecided, since the lowest states are too close to rank with confidence.", "Against the structure on which the magnetic orders were first compared, the lowest one's relaxation strains the crystal by up to 2.4% and shifts atoms by up to 0.06 Å.", "The magnetic order is in doubt, since the runs that ranked the orders may have filled the orbitals differently.", "The crystal comes out as a metal with its U, which suits insulators: a U favours moments, and an order of charges or orbitals that would open a gap can be missed."]}, "run_times": {"this_property": ["r²SCAN+U single point with band energies, 5 runs (20 atoms, 512 k-points, spin-polarised): from 94 s (bands at 320 k-points) to 4.3 min (bands at 385 k-points) on 16 vCPUs, summing to 14 min.", "BoltzTraP2, band interpolation and Boltzmann transport, 3 runs (20 atoms, 4 bands): from 2 s (63 irreducible k-points) to 3 s (385 irreducible k-points) on 4 vCPUs, summing to 7 s.", "Together these used 3.8 vCPU-hours."]}}